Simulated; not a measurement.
{"formula": "C2H18F6N8O2Si", "space_group": "P-1", "property": "effective masses", "method": {"name": "r²SCAN+rVV10 without spin–orbit coupling or phonons, as the bare bands' conductivity masses, averaged over each edge's carriers at 300 K", "program": "The DFT code and BoltzTraP2 26.3.1"}, "notes": ["A carrier's mass is the harmonic mean over directions.", "The distance to the next band is the least at one k-point, among the states within 0.1 eV of the edge.", "Values are capped at 50 mₑ. A heavier mass is only rough, and the interpolation's noise can make it far too light.", "Coordinates of k are in the reciprocal axes of the conventional cell.", "The remaining notes are on the crystal's structure and ground state.", "In a crystal of molecules, the gap in r²SCAN+rVV10 was typically 35 to 45% narrower than by G₀W₀ in our tests."], "caution": "Some of these results are doubtful; see the notes after them.", "structure": {"cell": {"a": 6.39, "b": 6.516, "c": 7.667, "alpha": 73.73, "beta": 84.01, "gamma": 91.87}, "sites": [["Si", "1a", 0, 0, 0], ["C", "2i", 0.4756, 0.238, 0.5232], ["O", "2i", 0.2736, 0.4565, 0.1354], ["N", "2i", 0.1747, 0.6773, 0.6235], ["N", "2i", 0.2698, 0.2408, 0.51], ["N", "2i", 0.3926, 0.6788, 0.6301], ["N", "2i", 0.4497, 0.8417, 0.3183], ["H", "2i", 0.1138, 0.5238, 0.6777], ["H", "2i", 0.1115, 0.7661, 0.7033], ["H", "2i", 0.1617, 0.1672, 0.617], ["H", "2i", 0.2221, 0.3818, 0.0534], ["H", "2i", 0.2239, 0.3082, 0.3848], ["H", "2i", 0.2565, 0.6077, 0.0809], ["H", "2i", 0.2933, 0.8612, 0.3183], ["H", "2i", 0.457, 0.6163, 0.7483], ["H", "2i", 0.4499, 0.08, 0.7933], ["F", "2i", 0.0531, 1.0065, 0.2102], ["F", "2i", 0.1237, 0.246, 0.9064], ["F", "2i", 0.2323, 0.8874, 0.9674]], "relaxed_in": "r²SCAN+rVV10", "starting_structure": "a measured one from the Crystallography Open Database"}, "values": {"electron_mass_mₑ": 0.82, "electron_masses_by_direction_mₑ": {"at 5° from [01−1]": 0.69, "at 8° from [011]": 0.79, "at 4° from a": 1.1}, "electron_density_of_states_mass_mₑ": 0.82, "effective_density_of_conduction_states_at_300_K_per_cm3": 1.9e+19, "conduction_bottom_at": "Γ", "distance_to_the_next_conduction_band_eV": 0.3, "hole_mass_mₑ": 6.3, "hole_masses_by_direction_mₑ": {"at 21° from b": 3.1, "at 19° from a": 6.4, "normal to the ab plane": "over 50"}, "hole_density_of_states_mass_mₑ": 7.7, "effective_density_of_valence_states_at_300_K_per_cm3": 5.4e+20, "valence_top_at": "zone-boundary point k = (0.5, 0, 0.5)", "distance_to_the_next_valence_band_eV": 0.19}, "ground_state": {"method": "r²SCAN+rVV10", "program": "dft", "energy_above_hull_meV_per_atom": 88, "magnetic_order": "none"}, "notes_on_the_results": {"notes": ["Holes, whose edge lies at the zone-boundary point k = (0.5, 0, 0.5): 3.10 mₑ at 21° from b, 6.41 at 19° from a and 2700 normal to the ab plane, with a harmonic mean of 6.27. Their density-of-states mass, with all bands and valleys, is 7.74 mₑ. At the edge's own wavevector, the next band lies 0.32 eV lower. Among the states within 0.1 eV of the edge, that vertical distance falls to about 0.19 eV.", "The remaining notes are on the crystal's structure and ground state.", "Its volume ends 7% smaller than in the measured structure from which it began. The calculation leaves out thermal and zero-point expansion."], "on_the_method": {"known_error": "We have no test on crystals of molecules or on bands as narrow as its holes', whose masses depend strongly on the functional, and whose real carriers often hop as small polarons."}}, "run_times": {"this_property": ["r²SCAN+rVV10 single point with band energies, 5 runs (37 atoms, 36 k-points): from 12 s (bands at 99 k-points) to 31 s (bands at 320 k-points) on 16 vCPUs (AMD EPYC), summing to 91 s.", "BoltzTraP2, band interpolation and Boltzmann transport (37 atoms, 5 bands, 563 irreducible k-points): 7 s on 4 vCPUs (Intel Xeon).", "Together these used 25 vCPU-minutes."]}}